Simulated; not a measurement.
{"formula": "Rb2KPdF6", "space_group": "I4/m", "property": "refractive index and optical absorption", "method": {"name": "r²SCAN by independent particles, moved to HSE06's gap, without excitons, local fields, phonons or spin–orbit coupling", "program": "dft", "known_error": "We have no test on magnets, and in our tests on 54 other crystals with direct gaps over 1.2 eV, it missed the refractive index measured below the gap by 3% on average."}, "notes": ["The onsets share the error of HSE06's gap. In our one test on a magnet of a 4d or 5d metal HSE06's gap was about 2 eV wider than the measured one, and in 44 magnetic insulators of 3d metals it missed by 0.7 eV on average.", "The remaining notes are on the crystal's structure and ground state.", "r²SCAN can choose the wrong magnetic order, or give one to a crystal that really has none."], "caution": "Some of these results are doubtful; see the notes after them.", "structure": {"cell": {"a": 6.156, "c": 9.451}, "sites": [["Rb", "4d", 0, 0.5, 0.25], ["K", "2a", 0, 0, 0], ["Pd", "2b", 0, 0, 0.5], ["F", "4e", 0, 0, 0.2681], ["F", "8h", 0.2213, 0.3458, 0]], "relaxed_in": "r²SCAN", "starting_structure": "a calculated one from the Alexandria database"}, "values": {"refractive_index_at_long_wavelengths": 1.53, "electronic_permittivity": 2.35, "refractive_index_at_589_nm": 1.55, "birefringence_at_long_wavelengths": 0.014, "birefringence_at_589_nm": 0.007, "abbe_number": 36, "onset_of_direct_absorption_at_1_per_μm_eV": 3.48, "onset_above_band_gap_eV": 0.43, "onset_of_direct_absorption_at_10_per_μm_eV": 3.54, "direct_absorption_at_589_nm_per_μm": 0, "efficiency_of_an_ideal_solar_cell_0.5_μm_thick_by_direct_absorption_percent": 0.8}, "ground_state": {"method": "r²SCAN", "program": "dft", "energy_above_hull_meV_per_atom": 0, "magnetic_order": "antiferromagnetic"}, "notes_on_the_results": {"notes": ["Every transition is moved up by 1.78 eV, which makes the least direct gap 3.06 eV, as in HSE06. That is also its band gap, to within 0.02 eV.", "The transition across r²SCAN's least direct gap is forbidden or nearly so: its Kane energy 2|p|²/m is under 0.01 eV. No transition at that point up to 3.0 eV higher has a mean Kane energy of 1 eV.", "Direct absorption that is under 1 per μm, but can still matter in a thick piece, begins at the least direct gap of 3.06 eV.", "Some polarisation reaches 1 per μm at 3.06 eV, but from 3.09 to 3.46 eV none does, and only at 3.59 eV do they all. By axis, it is first reached at 3.59 eV across c and 3.06 eV along c. In between, the strongest absorption falls back to 0.00 per μm, at 3.24 eV.", "Up to 10 eV, the mean ε₂, smoothed by 0.1 eV, has peaks of 0.21 at 3.5 eV, 3.7 at 6.2 eV, 4.3 at 7.5 eV and 4.1 at 8.0 eV.", "Sunlight (AM1.5G) offers 1.6 mA/cm² above the band gap of 3.05 eV, of which a film 500 nm thick on a mirror, with no reflection at its front, absorbs 0.3. With only the radiative loss of a perfect absorber with that gap, a film's efficiency would be 0.8%. That is as uncertain as the absorption near the edge.", "At photon energies where a polarisation has a negative ε₁ and an ε₂ under 0.05, it reflects light and hardly absorbs it, so its k counts as zero in the absorption, the onsets and the efficiency.", "The shift exceeds the gap that it corrects, so the strength of the absorption near the edge is uncertain. Where that absorption is strong, the index is uncertain too, even at long wavelengths. In a magnet one shift for all transitions is crude, and those within an ion's own shell, which colour many such crystals, are missing.", "The order of its spins splits polarisations that the given structure makes alike, so the spread of the onsets is unsure, and the birefringence may owe something to that order.", "A weaker band lies below the main absorption, and the onset at 1 per μm may be either's.", "The remaining notes are on the crystal's structure and ground state.", "Without a U, the gap in r²SCAN of a compound with moments on an open d shell can be several times too narrow."]}, "run_times": {"this_property": ["HSE06 single point with band energies (20 atoms, 24 k-points, bands at 6 k-points, spin-polarised): 75 s on 16 vCPUs (Intel Xeon).", "r²SCAN single point with independent-particle optics (20 atoms, 108 k-points, 169 bands, k·p interpolation between the k-points, spin-polarised): 96 s on 16 vCPUs (Intel Xeon).", "r²SCAN single point with independent-particle optics (20 atoms, 108 k-points, 1 k-point for the optics, 38 empty bands, spin-polarised): 41 s on 16 vCPUs (Intel Xeon).", "Together these used 57 vCPU-minutes."]}}